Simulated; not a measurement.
{"formula": "CuNi2(PO4)2", "space_group": "P2_1/c", "property": "electric field gradients and quadrupole couplings", "method": {"name": "r²SCAN+U (U = 2.4 eV on Ni)", "program": "our DFT code", "known_error": "In our tests on 74 crystals, none a known magnet or with a U, 83 quadrupole couplings lay typically 10% from the measured ones, but small ones can be far off, and in four salts with nearly degenerate d orbitals Fe's Mössbauer splittings were mostly 1.6 to 3 times too large."}, "notes": ["The gradients are for atoms at rest. Vzz is the tensor's principal value of largest size. A coupling is the size of eQVzz/h, for the isotope's tabulated quadrupole moment Q (Stone, IAEA, INDC(NDS)-0833, 2021). A site's number counts its element's sites in the structure's order.", "The gradient at Ni is less sure than the known error says. In our repeats of gradients over 0.3 × 10²¹ V/m² that passed our other checks, our DFT code's and VASP's sizes differed by over a quarter at 17 of 48 sites of Ni and 12 of 44 of Ir, against 4% of all others.", "The gradients are those of the magnetic state, whose order, uneven filling of the orbitals or slight distortion can give a site a gradient or an asymmetry that the structure's symmetry forbids. Where it makes a site's atoms differ, the largest is given. An NQR line leaves out the hyperfine field of that order, which would split it.", "The remaining notes are on the crystal's structure and ground state.", "r²SCAN+U can choose the wrong magnetic order, or give one to a crystal that really has none."], "caution": "The crystal's structure or ground state is in some doubt; see the notes after the results.", "values": {"sites": {"Cu": {"Vzz_1e21_V_per_m2": -12.9, "asymmetry": 0.09, "Vzz_axis": "at 86° to its shortest bond (to O)", "isotope": "63Cu", "quadrupole_coupling_size_MHz": 68.6, "highest_NQR_line_MHz": 34.3}, "Ni": {"Vzz_1e21_V_per_m2": 5.42, "asymmetry": 0.35, "isotope": "61Ni", "quadrupole_coupling_size_MHz": 21.2, "highest_NQR_line_MHz": 10.8}, "P": {"Vzz_1e21_V_per_m2": -2.03, "asymmetry": 0.38}, "O1": {"Vzz_1e21_V_per_m2": 8.99, "asymmetry": 0.61, "isotope": "17O", "quadrupole_coupling_size_MHz": 5.57, "highest_NQR_line_MHz": 1.57}, "O2": {"Vzz_1e21_V_per_m2": 8.44, "asymmetry": 0.8, "isotope": "17O", "quadrupole_coupling_size_MHz": 5.22, "highest_NQR_line_MHz": 1.43}, "O3": {"Vzz_1e21_V_per_m2": -9.79, "asymmetry": 0.63, "isotope": "17O", "quadrupole_coupling_size_MHz": 6.06, "highest_NQR_line_MHz": 1.7}, "O4": {"Vzz_1e21_V_per_m2": -10.7, "asymmetry": 0.65, "isotope": "17O", "quadrupole_coupling_size_MHz": 6.64, "highest_NQR_line_MHz": 1.86}}}, "structure": {"cell": {"a": 4.67, "b": 9.453, "c": 7.89, "beta": 125.63}, "sites": [["Cu", "2a", 0, 0, 0], ["Ni", "4e", 0.1763, 0.1247, 0.649], ["P", "4e", 0.3414, 0.6776, 0.3503], ["O", "4e", 0.0826, 0.584, 0.1598], ["O", "4e", 0.2195, 0.6699, 0.8258], ["O", "4e", 0.2963, 0.1748, 0.1163], ["O", "4e", 0.3874, 0.6121, 0.5458]], "relaxed_in": "r²SCAN+U (U = 2.4 eV on Ni)", "starting_structure": "a calculated one from the Materials Project"}, "ground_state": {"method": "r²SCAN+U", "program": "our DFT code", "energy_above_hull_meV_per_atom": 0, "magnetic_order": "ferrimagnetic"}, "notes_on_the_results": {"notes": ["Among the atoms of Cu, Vzz lies along 2 different directions.", "By Löwdin's projections, Cu's d orbitals hold 9.27 electrons, and dxy + dx²−y² − (dxz + dyz)/2 − dz² is −0.63, with z along the axis of Vzz. These counts move charge from anions to cations, so they compare only between sites with like neighbours, and to about 0.03 electron. A positive imbalance makes Vzz more positive, but uneven p orbitals, which aren't counted, often outweigh it.", "The remaining notes are on the crystal's structure and ground state.", "The crystal has moments on Cu, which has no U, and in our tests on such compounds the gap in r²SCAN+U was typically a third of HSE06's."]}, "run_times": {"this_property": ["Our DFT code, r²SCAN+U single point with electric field gradients (26 atoms, 128 k-points, spin-polarised): 59 s on 16 vCPUs (AMD EPYC).", "Our DFT code, r²SCAN+U single point (26 atoms, 128 k-points, spin-polarised): 70 s on 16 vCPUs (Intel Xeon).", "Together these used 34 vCPU-minutes."]}}